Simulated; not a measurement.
{"formula": "Fe2O3", "space_group": "R-3c", "property": "effective masses", "method": {"name": "r²SCAN+U without spin–orbit coupling or phonons, as the bare bands' conductivity masses, averaged over each edge's carriers at 300 K", "program": "The DFT code and BoltzTraP2 26.3.1", "known_error": "We have no test on magnets or on bands as narrow as its electrons', whose masses depend strongly on the functional and the U, and whose real carriers often hop as small polarons."}, "notes": ["A carrier's mass is the harmonic mean over directions.", "The distance to the next band is the least at one k-point, among the states within 0.1 eV of the edge.", "The moments are held in their order, which a real crystal may have lost at 300 K. Another order, even of nearly the same energy, can halve or double a heavy mass.", "These masses can depend strongly on the U, and with the same U two codes differed by a quarter in one of our tests. Real carriers in such a crystal may hop as small polarons, which are left out.", "Coordinates of k are in the reciprocal axes of the conventional cell.", "The remaining notes are on the crystal's structure and ground state.", "In our tests on oxides, the gap in r²SCAN with a U missed measured ones by 0.5 eV on average, and was about as often too wide as too narrow.", "r²SCAN+U can choose the wrong magnetic order, or give one to a crystal that really has none."], "values": {"electron_mass_mₑ": 7.7, "electron_masses_by_direction_mₑ": {"in the ab plane": 5.6, "along c": 33}, "electron_density_of_states_mass_mₑ": 26, "effective_density_of_conduction_states_at_300_K_per_cm3": 3.3e+21, "conduction_bottom_at": "near k = (0.04, 0.46, 0.58)", "distance_to_the_next_conduction_band_of_its_spin_eV": 0.01, "hole_mass_mₑ": 1.8, "hole_masses_by_direction_mₑ": {"in the ab plane": 1.6, "along c": 2.3}, "hole_density_of_states_mass_mₑ": 5.9, "effective_density_of_valence_states_at_300_K_per_cm3": 3.6e+20, "valence_top_at": "near k = (0.16, 0.39, 0.09)", "distance_to_the_next_valence_band_of_its_spin_eV": 0.15}, "structure": {"cell": {"a": 5.048, "c": 13.784}, "sites": [["Fe", "12c", 0, 0, 0.145], ["O", "18e", 0.3055, 0, 0.25]], "relaxed_in": "r²SCAN+U (U = 2.5 eV on Fe)", "starting_structure": "a measured one from the Crystallography Open Database"}, "ground_state": {"method": "r²SCAN+U", "program": "dft", "energy_above_hull_meV_per_atom": 0, "magnetic_order": "antiferromagnetic"}, "run_times": {"this_property": ["r²SCAN+U single point with band energies, 6 runs (10 atoms, 432 k-points, spin-polarised): from 15 s (bands at 2 k-points) to 25 s (bands at 320 k-points) on 16 vCPUs, summing to 2.1 min.", "BoltzTraP2, band interpolation and Boltzmann transport (10 atoms, 16 bands, 617 irreducible k-points): 18 s on 4 vCPUs (AMD EPYC).", "Together these used 34 vCPU-minutes."]}}